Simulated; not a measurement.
{"formula": "GeSb2Te4", "space_group": "R3m", "property": "point defect", "of": {"defect": "Ni on Ge's site"}, "method": {"name": "HSE06 supercell at one k-point, with the atoms held where r²SCAN+rVV10 left them after a search in PBEsol, and corrected for its size", "program": "VASP 6.6.1, with our DFT code for the band gap and the permittivities, and pydefect 0.10.1 for the correction", "known_error": "Twelve levels of V to Ni in five semiconductors, none an oxide or halide, lay 0.2 eV too near the valence band on average and up to 0.75."}, "notes": ["VASP then ran HSE06 on two of the defect's structures and on the perfect cell, with the atoms held. Those are the states that were stable in r²SCAN or might become so, with any other spin that lay lowest in PBEsol but that neither of the two could hold, and the hybrid hasn't tested any other charge. The valence-band top is the perfect cell's highest level, moved by r²SCAN's step from its k-point to the true top, and the gap of 0.4 eV is HSE06's by our DFT code. Spin–orbit coupling is left out, and may narrow that gap by up to a few tenths of an eV.", "Where Ni has a partly filled d or f shell, its levels are less sure, since its structures and spins come from semilocal functionals, and a hybrid too can misplace such a shell.", "An electron that might trap itself beside it wasn't sought. Only the nearest neighbours are listed, so longer bonds may be left out.", "The remaining notes are on the crystal's structure and ground state.", "Without spin–orbit coupling, a narrow gap in r²SCAN+rVV10 of a compound of Sb, Te, Hg or Tl can be too wide as well as too narrow.", "With spin–orbit coupling a gap in r²SCAN+rVV10 is usually too narrow, so it needn't be nearer the real one than the gap without."], "caution": "Some of these results are doubtful; see the notes after them.", "values": {"host_band_gap_eV": 0.4, "stable_charges": [0], "transition_levels": []}, "structure": {"cell": {"a": 4.243, "c": 41.948}, "sites": [["Ge", "3a", 0, 0, 0], ["Sb", "3a", 0, 0, 0.1452], ["Sb", "3a", 0, 0, 0.5739], ["Te", "3a", 0, 0, 0.2821], ["Te", "3a", 0, 0, 0.4379], ["Te", "3a", 0, 0, 0.7], ["Te", "3a", 0, 0, 0.8603]], "relaxed_in": "r²SCAN+rVV10", "starting_structure": "a calculated one from the Materials Project"}, "ground_state": {"method": "r²SCAN+rVV10", "program": "our DFT code", "energy_above_hull_meV_per_atom": 15, "magnetic_order": "none"}, "notes_on_the_results": {"notes": ["Charges from +2 to −2 were calculated, in a supercell of 49 atoms whose images lie 11.2 Å apart. There, at one mean-value k-point, away from Γ, VASP relaxed 26 defect structures with PBEsol, and then, with r²SCAN+rVV10, the best at each charge that the defect held. A relaxation stops, often at its first step in the second functional, once it is predicted to gain under 4 meV more in the first or 8 meV in the second, and that gain is counted. One that runs out of steps may have up to 50 meV left. The size correction (after Kumagai and Oba) uses a static permittivity of 34 to 156 by axis, from our DFT code's perturbation theory with r²SCAN. That functional gives this crystal a direct gap of only 0.25 eV, so the permittivity is a rough one, from a coarse k-mesh that avoids the points of high symmetry.", "The defect is neutral at every Fermi level, with no level found in the gap. No positive state was found to be stable in the gap. No negative state was found to be stable in the gap (though the crossing (0/−2) lies only 0.10 eV inside the conduction band).", "Counting from the valence-band top, the study from r²SCAN+rVV10's energies, in the same gap, has (0/−2) unsettled at 0.07 eV. Not all of that study's levels are settled.", "At a charge of 0, with two unpaired electrons and 81% of the atoms' spin on one Ni, it has 6 Te at 2.62 to 3.21 Å, where Ge had 6 Te at 2.82 to 3.26 Å.", "The remaining notes are on the crystal's structure and ground state.", "Another structure of this formula, one from Alexandria in space group R-3m, lies 7 meV per atom below the crystal."]}, "run_times": {"this_property": ["Our DFT code, r²SCAN single point, 2 runs (7 atoms): 5 s (49 k-points) and 8 s (196 k-points) on 4 vCPUs (AMD EPYC 9R45).", "Our DFT code, r²SCAN single point with band energies, 4 runs (7 atoms): from 6 s (121 k-points, bands at 3 k-points) to 14 s (121 k-points, bands at 88 k-points) on 4 vCPUs, summing to 39 s.", "Our DFT code, HSE06 single point with band energies, 2 runs (7 atoms, 100 k-points, bands at 3 k-points): 74 to 80 s each on 16 vCPUs (AMD EPYC).", "Our DFT code, r²SCAN DFPT permittivity and Born charges with their ground state (7 atoms, 49 k-points): 4.8 min on 4 vCPUs (Intel Xeon 6975P-C).", "Our DFT code, r²SCAN DFPT Γ-point phonons with their ground state (7 atoms, 49 k-points): 14 min on 4 vCPUs (AMD EPYC 9R45).", "pydefect, finite-size charge corrections, 23 runs: 2 to 3 s each on 4 vCPUs, summing to 51 s.", "Its runs, timed or not, include those on the perfect crystal, and the semilocal search for the defect's structures."]}}